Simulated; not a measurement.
{"series": "Responses to fields and strains: Hf0.5Zr0.5O2, in a cell of 32 formula units, as a film at 0% strain", "what_changes": "the film's plane", "about": "These values are gathered from the members' own records, and the series may have further members that aren't given here. A pair of members is compared in the methods that have both. The methods disagree on it if two put it in opposite orders, each by more than any stated margin, and it's otherwise too close to tell if one is within that margin. Signs are counted likewise. A percentage is null where the mean size is within the margin. Agreement between methods doesn't show that they're right.", "quantities": [{"quantity": "the polar phase's static permittivity normal to the film", "methods_and_checks": ["DFT, for one domain at 0 K, from structures that the learned potential PET-MAD proposed. Each functional has its own relaxations. Against measurements, the static permittivity of stress-free cells in r²SCAN+rVV10 had errors of −31 to +145% (8 values) in HfO2 and its alloys and −11 to +27% (6 values) in ZrO2 and its alloys."], "members": [{"member": "(001)", "r²SCAN+rVV10": 23.8, "r²SCAN": 24.6, "PBEsol": 24.6, "LDA": 23.0}, {"member": "(111)", "r²SCAN+rVV10": 23.0, "r²SCAN": 23.7, "PBEsol": 24.3, "LDA": 22.8}, {"member": "(011)", "r²SCAN+rVV10": 24.3, "r²SCAN": 25.2, "PBEsol": 25.7, "LDA": 24.1}, {"member": "(101)", "r²SCAN+rVV10": 22.0, "r²SCAN": 22.6, "PBEsol": 23.0, "LDA": 21.7}], "agreement": {"margin": 0.2, "all methods": {"on_each_member's_sign": {"agree": 4, "disagree": 0}, "on_each_pair's_order": {"agree": 5, "disagree": 0, "too_close_to_tell": 1}}, "r²SCAN against r²SCAN+rVV10": {"on_each_member's_sign": {"agree": 4, "disagree": 0}, "on_each_pair's_order": {"agree": 6, "disagree": 0}, "mean_difference": 0.75, "mean_absolute_difference_as_percent_of_the_mean_size": 3.2, "mean_absolute_difference_in_changes_between_members_as_percent_of_their_mean_size": 13.0}, "PBEsol against r²SCAN+rVV10": {"on_each_member's_sign": {"agree": 4, "disagree": 0}, "on_each_pair's_order": {"agree": 6, "disagree": 0}, "mean_difference": 1.12, "mean_absolute_difference_as_percent_of_the_mean_size": 4.8, "mean_absolute_difference_in_changes_between_members_as_percent_of_their_mean_size": 27.3}, "LDA against r²SCAN+rVV10": {"on_each_member's_sign": {"agree": 4, "disagree": 0}, "on_each_pair's_order": {"agree": 5, "disagree": 0, "too_close_to_tell": 1}, "mean_difference": -0.375, "mean_absolute_difference_as_percent_of_the_mean_size": 1.6, "mean_absolute_difference_in_changes_between_members_as_percent_of_their_mean_size": 24.7}}}, {"quantity": "the polar phase's e33, in C/m²", "methods_and_checks": ["DFT, for one domain at 0 K, from structures that the learned potential PET-MAD proposed. Each functional has its own relaxations. Signs are for an axis along the polarisation, as counted from the fluorite structure. This quantity wasn't checked against measurements in HfO2 or ZrO2."], "members": [{"member": "(001)", "r²SCAN+rVV10": -1.52, "r²SCAN": -1.38, "PBEsol": -1.44, "LDA": -1.61}, {"member": "(111)", "r²SCAN+rVV10": -1.51, "r²SCAN": -1.37, "PBEsol": -1.44, "LDA": -1.61}, {"member": "(011)", "r²SCAN+rVV10": -1.51, "r²SCAN": -1.37, "PBEsol": -1.43, "LDA": -1.61}, {"member": "(101)", "r²SCAN+rVV10": -1.52, "r²SCAN": -1.38, "PBEsol": -1.44, "LDA": -1.62}], "agreement": {"margin": 0.015, "all methods": {"on_each_member's_sign": {"agree": 4, "disagree": 0}, "on_each_pair's_order": {"agree": 0, "disagree": 0, "too_close_to_tell": 6}}, "r²SCAN against r²SCAN+rVV10": {"on_each_member's_sign": {"agree": 4, "disagree": 0}, "on_each_pair's_order": {"agree": 0, "disagree": 0, "too_close_to_tell": 6}, "mean_difference": 0.14, "mean_absolute_difference_as_percent_of_the_mean_size": 9.2, "mean_absolute_difference_in_changes_between_members_as_percent_of_their_mean_size": null}, "PBEsol against r²SCAN+rVV10": {"on_each_member's_sign": {"agree": 4, "disagree": 0}, "on_each_pair's_order": {"agree": 0, "disagree": 0, "too_close_to_tell": 6}, "mean_difference": 0.0775, "mean_absolute_difference_as_percent_of_the_mean_size": 5.1, "mean_absolute_difference_in_changes_between_members_as_percent_of_their_mean_size": null}, "LDA against r²SCAN+rVV10": {"on_each_member's_sign": {"agree": 4, "disagree": 0}, "on_each_pair's_order": {"agree": 0, "disagree": 0, "too_close_to_tell": 6}, "mean_difference": -0.0975, "mean_absolute_difference_as_percent_of_the_mean_size": 6.4, "mean_absolute_difference_in_changes_between_members_as_percent_of_their_mean_size": null}}}, {"quantity": "the polar phase's d33 with its plane clamped, in pm/V", "methods_and_checks": ["DFT, for one domain at 0 K, from structures that the learned potential PET-MAD proposed. Each functional has its own relaxations. Signs are for an axis along the polarisation, as counted from the fluorite structure. This quantity wasn't checked against measurements in HfO2 or ZrO2."], "members": [{"member": "(001)", "r²SCAN+rVV10": -3.88, "r²SCAN": -3.49, "PBEsol": -3.83, "LDA": -4.16}, {"member": "(111)", "r²SCAN+rVV10": -2.18, "r²SCAN": -2.38, "PBEsol": -2.06, "LDA": -1.77}, {"member": "(011)", "r²SCAN+rVV10": -1.9, "r²SCAN": -1.78, "PBEsol": -1.71, "LDA": -1.74}, {"member": "(101)", "r²SCAN+rVV10": -3.71, "r²SCAN": -4.11, "PBEsol": -3.72, "LDA": -3.18}], "agreement": {"margin": 0.05, "all methods": {"on_each_member's_sign": {"agree": 4, "disagree": 0}, "on_each_pair's_order": {"agree": 4, "disagree": 1, "too_close_to_tell": 1}}, "r²SCAN against r²SCAN+rVV10": {"on_each_member's_sign": {"agree": 4, "disagree": 0}, "on_each_pair's_order": {"agree": 5, "disagree": 1}, "mean_difference": -0.0225, "mean_absolute_difference_as_percent_of_the_mean_size": 9.5, "mean_absolute_difference_in_changes_between_members_as_percent_of_their_mean_size": 36.0}, "PBEsol against r²SCAN+rVV10": {"on_each_member's_sign": {"agree": 4, "disagree": 0}, "on_each_pair's_order": {"agree": 6, "disagree": 0}, "mean_difference": 0.0875, "mean_absolute_difference_as_percent_of_the_mean_size": 3.2, "mean_absolute_difference_in_changes_between_members_as_percent_of_their_mean_size": 9.0}, "LDA against r²SCAN+rVV10": {"on_each_member's_sign": {"agree": 4, "disagree": 0}, "on_each_pair's_order": {"agree": 5, "disagree": 0, "too_close_to_tell": 1}, "mean_difference": 0.205, "mean_absolute_difference_as_percent_of_the_mean_size": 11.8, "mean_absolute_difference_in_changes_between_members_as_percent_of_their_mean_size": 35.9}}}, {"quantity": "the tetragonal phase's static permittivity normal to the film, with its fourfold axis in the film's plane", "methods_and_checks": ["DFT, for one domain at 0 K, from structures that the learned potential PET-MAD proposed. Each functional has its own relaxations. Against measurements, the static permittivity of stress-free cells in r²SCAN+rVV10 had errors of −31 to +145% (8 values) in HfO2 and its alloys and −11 to +27% (6 values) in ZrO2 and its alloys."], "members": [{"member": "(001)", "r²SCAN+rVV10": 91.2, "r²SCAN": 117.8, "PBEsol": 100.1, "LDA": 71.7}, {"member": "(011)", "r²SCAN+rVV10": 101.3, "r²SCAN": 135.1, "PBEsol": 108.9, "LDA": 74.4}], "agreement": {"margin": 0.7, "all methods": {"on_each_member's_sign": {"agree": 2, "disagree": 0}, "on_each_pair's_order": {"agree": 1, "disagree": 0}}, "r²SCAN against r²SCAN+rVV10": {"on_each_member's_sign": {"agree": 2, "disagree": 0}, "on_each_pair's_order": {"agree": 1, "disagree": 0}, "mean_difference": 30.2, "mean_absolute_difference_as_percent_of_the_mean_size": 31.4, "mean_absolute_difference_in_changes_between_members_as_percent_of_their_mean_size": 71.3}, "PBEsol against r²SCAN+rVV10": {"on_each_member's_sign": {"agree": 2, "disagree": 0}, "on_each_pair's_order": {"agree": 1, "disagree": 0}, "mean_difference": 8.25, "mean_absolute_difference_as_percent_of_the_mean_size": 8.6, "mean_absolute_difference_in_changes_between_members_as_percent_of_their_mean_size": 12.9}, "LDA against r²SCAN+rVV10": {"on_each_member's_sign": {"agree": 2, "disagree": 0}, "on_each_pair's_order": {"agree": 1, "disagree": 0}, "mean_difference": -23.2, "mean_absolute_difference_as_percent_of_the_mean_size": 24.1, "mean_absolute_difference_in_changes_between_members_as_percent_of_their_mean_size": 73.3}}}]}